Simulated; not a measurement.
{"formula": "LaRhTe", "space_group": "P3m1", "property": "plasma frequency and Fermi velocity", "method": {"name": "r²SCAN", "program": "The DFT code and BoltzTraP2 26.3.1", "known_error": "In our tests on 28 metals, its plasma frequencies missed the measured ones by 13% in the median and were mostly too high, most of all in the magnets Fe and FeSn, at 1.7 and 2.6 times the measured."}, "notes": ["BoltzTraP2 interpolated the bands from 376 irreducible k-points. The sums over the Fermi surface are at 300 K, without spin–orbit coupling. The plasma frequency is Drude's, unscreened. All electrons are taken to have one mean free path λ, which isn't calculated. Correlations that make electrons heavier are left out."], "structure": {"cell": {"a": 4.531, "c": 4.154}, "sites": [["La", "1a", 0, 0, 0], ["Rh", "1b", "1/3", "2/3", 0.446], ["Te", "1c", "2/3", "1/3", 0.5054]], "relaxed_in": "r²SCAN", "starting_structure": "a calculated one from the Alexandria database"}, "values": {"plasma_frequency_eV": 2.03, "rms_fermi_velocity_1e5_m_per_s": 3.65, "resistivity_times_mean_free_path_1e-16_ohm_m2": 51.7, "lowest_plasma_frequency_eV": 1.79, "highest_plasma_frequency_eV": 2.14, "resistivity_times_mean_free_path_along_best_axis_1e-16_ohm_m2": 45.1, "resistivity_times_mean_free_path_along_worst_axis_1e-16_ohm_m2": 55.7}, "ground_state": {"method": "r²SCAN", "program": "dft", "energy_above_hull_meV_per_atom": 18, "magnetic_order": "none"}, "notes_on_the_results": {"notes": ["The plasma frequency is 2.14 eV in the ab plane and 1.79 along c, with a root mean square of 2.03. On their own k-mesh, these sums have 0.29 states per eV and atom at the Fermi level.", "The resistivity times λ is 55.7 × 10⁻¹⁶ Ω m² in the ab plane and 45.1 along c, with a harmonic mean of 51.7."]}, "run_times": {"this_property": ["r²SCAN single point with band energies, 3 runs (3 atoms, 750 k-points): from 12 s (bands at 124 k-points) to 23 s (bands at 376 k-points) on 4 vCPUs (AMD EPYC), summing to 51 s.", "BoltzTraP2, band interpolation and Boltzmann transport, 2 runs (3 atoms, 3 bands): 4 s (124 irreducible k-points) and 5 s (376 irreducible k-points) on 4 vCPUs (AMD EPYC).", "Together these used 4.0 vCPU-minutes."]}}